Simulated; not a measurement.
{"formula": "CsCrV2O7", "space_group": "P2/c", "property": "electric field gradients and quadrupole couplings", "method": {"name": "r²SCAN+U (U = 1 eV on Cr and 1 eV on V)", "program": "dft", "known_error": "In our tests on 74 crystals, none a known magnet or with a U, 83 quadrupole couplings lay typically 10% from the measured ones, but small ones can be far off, and in four salts with nearly degenerate d orbitals Fe's Mössbauer splittings were mostly 1.6 to 3 times too large."}, "notes": ["The gradients are for atoms at rest. Vzz is the tensor's principal value of largest size. A coupling is the size of eQVzz/h, for the isotope's tabulated quadrupole moment Q (Stone, IAEA, INDC(NDS)-0833, 2021). A site's number counts its element's sites in the structure's order.", "The gradients are those of the magnetic state, whose order, uneven filling of the orbitals or slight distortion can give a site a gradient or an asymmetry that the structure's symmetry forbids. Where it makes a site's atoms differ, the largest is given. An NQR line leaves out the hyperfine field of that order, which would split it.", "The remaining notes are on the crystal's structure and ground state.", "In our tests on oxides, the gap in r²SCAN with a U missed measured ones by 0.5 eV on average, and was about as often too wide as too narrow.", "r²SCAN+U can choose the wrong magnetic order, or give one to a crystal that really has none."], "caution": "Some of these results are doubtful; see the notes after them.", "values": {"sites": {"Cs": {"Vzz_1e21_V_per_m2": 7.33, "asymmetry": 0.2, "isotope": "133Cs", "quadrupole_coupling_size_MHz": 0.608, "highest_NQR_line_MHz": 0.13}, "Cr": {"Vzz_1e21_V_per_m2": -3.27, "asymmetry": 0.84, "isotope": "53Cr", "quadrupole_coupling_size_MHz": 11.9, "highest_NQR_line_MHz": 6.59}, "V": {"Vzz_1e21_V_per_m2": -3.96, "asymmetry": 0.42, "Vzz_axis": "towards a neighbouring O", "isotope": "51V", "quadrupole_coupling_size_MHz": 4.97, "highest_NQR_line_MHz": 1.05}, "O1": {"Vzz_1e21_V_per_m2": -4.01, "asymmetry": 0.04, "isotope": "17O", "quadrupole_coupling_size_MHz": 2.48, "highest_NQR_line_MHz": 0.745}, "O2": {"Vzz_1e21_V_per_m2": 1.79, "asymmetry": 0.73, "isotope": "17O", "quadrupole_coupling_size_MHz": 1.11, "highest_NQR_line_MHz": 0.307}, "O3": {"Vzz_1e21_V_per_m2": -2.28, "asymmetry": 0.17, "isotope": "17O", "quadrupole_coupling_size_MHz": 1.41, "highest_NQR_line_MHz": 0.422}, "O4": {"Vzz_1e21_V_per_m2": -5.72, "asymmetry": 0.58, "isotope": "17O", "quadrupole_coupling_size_MHz": 3.54, "highest_NQR_line_MHz": 1.0}}}, "structure": {"cell": {"a": 8.85, "b": 4.892, "c": 6.888, "beta": 100.51}, "sites": [["Cs", "2e", 0, 0.3826, 0.25], ["Cr", "2b", 0.5, 0.5, 0], ["V", "4g", 0.3402, 0.0044, 0.1257], ["O", "2f", 0.5, 0.7145, 0.25], ["O", "4g", 0.172, 0.1192, 0.6258], ["O", "4g", 0.3083, 0.3208, 0.0244], ["O", "4g", 0.3951, 0.1588, 0.3897]], "relaxed_in": "r²SCAN+U (U = 1 eV on Cr and 1 eV on V)", "starting_structure": "a calculated one from the Materials Project"}, "ground_state": {"method": "r²SCAN+U", "program": "dft", "energy_above_hull_meV_per_atom": 14, "magnetic_order": "ferromagnetic", "kind_of_order_is_decided_in_this_method": false}, "notes_on_the_results": {"notes": ["By Löwdin's projections, V's d orbitals hold 3.21 electrons, and dxy + dx²−y² − (dxz + dyz)/2 − dz² is −0.07, with z along the axis of Vzz. These counts move charge from anions to cations, so they compare only between sites with like neighbours, and to about 0.03 electron. A positive imbalance makes Vzz more positive, but uneven p orbitals, which aren't counted, often outweigh it.", "Where the asymmetry is near 1, Vzz's sign and axis say little.", "The remaining notes are on the crystal's structure and ground state.", "The magnetic order is undecided, since the lowest states are too close to rank with confidence."]}, "run_times": {"this_property": ["r²SCAN+U single point with electric field gradients (22 atoms, 192 k-points, spin-polarised): 41 s on 16 vCPUs (AMD EPYC).", "r²SCAN+U single point (22 atoms, 192 k-points, spin-polarised): 52 s on 16 vCPUs (AMD EPYC).", "Together these used 25 vCPU-minutes."]}}